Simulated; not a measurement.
{"formula": "TiIr", "space_group": "P4/mmm", "property": "lattice thermal conductivity", "of": {"temperature_K": 300}, "method": {"name": "harmonic phonons by finite displacements in r²SCAN", "program": "Our DFT code for the forces and phonopy 4.13 for the interpolation, with our own scripts for the force constants and sums", "known_error": "In our tests of r²SCAN, 11 of 136 crystals with a measured structure had an imaginary mode, and in 7 crystals whose lowest mode was at 20i to 73i cm⁻¹, VASP's lay within 9 cm⁻¹ of it."}, "notes": ["The electrons are smeared by 0.15 eV, which weakens any anomaly that comes from the Fermi surface.", "In a metal an imaginary mode can depend on the functional: in our test on a compound without moments, one of about 70i cm⁻¹ in r²SCAN was a real 75 in PBEsol.", "The k-points can move a metal's low modes far: in our tests a denser mesh raised one by half in one metal, and made a large imaginary one real in another.", "The values leave out spin–orbit coupling.", "The remaining notes are on the crystal's structure and ground state.", "A real form can lie above another if it is made at high pressure or temperature. DFT can also misrank two forms, as r²SCAN puts rutile above anatase, and hcp Co above bcc."], "caution": "Some of these results are doubtful; see the notes after them.", "values": {"conductivity_W_per_m_K": null}, "structure": {"cell": {"a": 2.925, "c": 3.475}, "sites": [["Ti", "1a", 0, 0, 0], ["Ir", "1d", 0.5, 0.5, 0.5]], "relaxed_in": "r²SCAN", "starting_structure": "a measured one from the Crystallography Open Database"}, "ground_state": {"method": "r²SCAN", "program": "our DFT code", "energy_above_hull_meV_per_atom": 24, "magnetic_order": "none"}, "notes_on_the_results": {"notes": ["No conductivity was calculated, since the Boltzmann equation needs every phonon to be real.", "The imaginary modes weren't calculated again with more k-points, although too few can make one where the bands are steep.", "There are imaginary modes at 2 of the 10 wavevectors that were calculated. The lowest calculated mode is 90i cm⁻¹ at R. It has 85% of its kinetic energy on Ir and 15% on Ti, and moves the atoms mostly along c. Ir moves furthest. So the crystal, as calculated, would distort at 0 K, unless zero-point motion prevents it. Heat can make such a structure stable, which harmonic phonons can't show.", "The remaining notes are on the crystal's structure and ground state.", "The crystal lies 24 meV per atom above another structure of this formula, one from OQMD in space group Cmmm."]}, "run_times": {"this_property": ["Our DFT code, r²SCAN single point (2 atoms, 7,840 k-points): 13 s on 4 vCPUs (AMD EPYC).", "Our DFT code, r²SCAN single point, 16 runs: from 18 s (2 atoms, 7,840 k-points) to 64 s (8 atoms, 1,960 k-points) on 16 vCPUs (AMD EPYC), summing to 9.8 min.", "phonopy, phonon spectrum and thermal properties from given force constants (2 atoms): 2 s on 4 vCPUs (AMD EPYC).", "phonopy, phonon density of states from given force constants (2 atoms): 1 s on 4 vCPUs (AMD EPYC).", "Together these used 2.6 vCPU-hours."]}}